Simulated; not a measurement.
{"formula": "Ca6N3HCl2", "space_group": "P-3m1", "property": "refractive index and optical absorption", "method": {"name": "r²SCAN by independent particles, moved to HSE06's gap, without excitons, local fields, phonons or spin–orbit coupling", "program": "dft", "known_error": "In our tests on 54 crystals with direct gaps over 1.2 eV, it missed the refractive index measured below the gap by 3% on average, while Abbe numbers were about a quarter too high, and absorption near the edge was often only half the measured."}, "notes": ["The onsets share the error of HSE06's gap. In our tests on 150 semiconductors to which it gave 1 to 4 eV, HSE06 missed the measured gap by 0.3 eV on average, and was up to about 1 eV too narrow in ionic ones.", "The remaining notes are on the crystal's structure and ground state.", "The gap in r²SCAN is typically 20 to 30% too narrow, by our tests."], "structure": {"cell": {"a": 3.62, "c": 18.97}, "sites": [["Ca", "2c", 0, 0, 0.2832], ["Ca", "2d", "1/3", "2/3", 0.0648], ["Ca", "2d", "1/3", "2/3", 0.5874], ["N", "1a", 0, 0, 0], ["N", "2d", "1/3", "2/3", 0.3478], ["H", "1b", 0, 0, 0.5], ["Cl", "2d", "1/3", "2/3", 0.826]], "relaxed_in": "r²SCAN", "starting_structure": "a calculated one, made by putting other elements into a structure from the Materials Project or the Crystallography Open Database and relaxing it with the learned potential PET-OMat"}, "values": {"refractive_index_at_long_wavelengths": 2.08, "electronic_permittivity": 4.33, "refractive_index_at_589_nm": 2.18, "refractive_index_at_589_nm_by_polarisation": {"across c": 2.17, "along c": 2.21}, "birefringence_at_long_wavelengths": 0.031, "birefringence_at_589_nm": 0.041, "abbe_number": 14, "onset_of_direct_absorption_at_1_per_μm_eV": 3.44, "onset_above_band_gap_eV": 0.16, "onset_of_direct_absorption_at_10_per_μm_eV": 3.71, "direct_absorption_at_589_nm_per_μm": 0, "efficiency_of_an_ideal_solar_cell_0.5_μm_thick_by_direct_absorption_percent": 1.8}, "ground_state": {"method": "r²SCAN", "program": "dft", "energy_above_hull_meV_per_atom": 2, "magnetic_order": "none"}, "notes_on_the_results": {"notes": ["Every transition is moved up by 0.66 eV, which makes the least direct gap 3.28 eV, as in HSE06. That is also its band gap.", "The transition across r²SCAN's least direct gap, at L, is weak: its Kane energy 2|p|²/m is 0.09 eV, as a mean over polarisations (0.13 across c and 0.00 along c). That is summed over the 3 transitions within about 0.03 eV of the lowest. The first transition at that point whose mean Kane energy is 1 eV or more lies 2.81 eV higher.", "The polarisations' onsets lie close together: their spread, from where one reaches 1 per μm to where all do, is 0.06 eV.", "Up to 10 eV, the mean ε₂, smoothed by 0.1 eV, has peaks of 4.7 at 4.5 eV, 4.5 at 6.3 eV and 4.6 at 9.4 eV."]}, "run_times": {"this_property": ["HSE06 single point with band energies (12 atoms, 98 k-points, bands at 4 k-points): 23 s on 16 vCPUs (AMD EPYC).", "r²SCAN single point with independent-particle optics (12 atoms, 144 k-points, 119 bands, k·p interpolation between the k-points): 51 s on 4 vCPUs (AMD EPYC).", "r²SCAN single point with independent-particle optics (12 atoms, 144 k-points, 1 k-point for the optics, 52 empty bands): 13 s on 4 vCPUs (AMD EPYC).", "Together these used 10 vCPU-minutes."]}}